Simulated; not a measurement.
{"formula": "K2AgMgBr5", "space_group": "Cmc2_1", "property": "refractive index and optical absorption", "method": {"name": "r²SCAN+rVV10 by independent particles, moved to HSE06's gap, without excitons, local fields, phonons or spin–orbit coupling", "program": "dft", "known_error": "In our tests on 54 crystals with direct gaps over 1.2 eV, it missed the refractive index measured below the gap by 3% on average, while Abbe numbers were about a quarter too high, and absorption near the edge was often only half the measured."}, "notes": ["The onsets rest on HSE06's gap, which is too narrow in such halides, and leave out excitons, which lower a real edge and so take back part of that error. In our tests on five, that gap lay from 1.5 eV under the measured edge of absorption to 0.3 above it.", "The remaining notes are on the crystal's structure and ground state.", "r²SCAN+rVV10 puts Cu's and Ag's filled d levels too high, so such a compound's gap is typically 1 to 2 eV too narrow, and can close."], "caution": "The crystal's structure or ground state is in some doubt; see the notes after the results.", "structure": {"cell": {"a": 4.337, "b": 19.261, "c": 12.506}, "sites": [["K", "4a", 0, 0.1075, 0], ["K", "4a", 0, 0.1287, 0.3746], ["Ag", "4a", 0, 0.2307, 0.7059], ["Mg", "4a", 0, 0.4081, 0.1589], ["Br", "4a", 0, 0.0388, 0.7339], ["Br", "4a", 0, 0.3153, 0.3315], ["Br", "4a", 0, 0.2951, 0.0464], ["Br", "4a", 0, 0.3664, 0.6883], ["Br", "4a", 0, 0.4794, 0.9838]], "relaxed_in": "r²SCAN+rVV10", "starting_structure": "a calculated one from the Alexandria database"}, "values": {"refractive_index_at_long_wavelengths": 1.8, "electronic_permittivity": 3.22, "refractive_index_at_589_nm": 1.83, "refractive_index_at_589_nm_by_polarisation": {"along a": 1.84, "along b": 1.83, "along c": 1.82}, "birefringence_at_long_wavelengths": 0.016, "birefringence_at_589_nm": 0.019, "abbe_number": 32, "onset_of_direct_absorption_at_1_per_μm_eV": 4.3, "onset_above_band_gap_eV": 0.16, "onset_of_direct_absorption_at_10_per_μm_eV": 5.67, "direct_absorption_at_589_nm_per_μm": 0, "efficiency_of_an_ideal_solar_cell_0.5_μm_thick_by_direct_absorption_percent": 0.0}, "ground_state": {"method": "r²SCAN+rVV10", "program": "dft", "energy_above_hull_meV_per_atom": 31, "magnetic_order": "none"}, "notes_on_the_results": {"notes": ["Every transition is moved up by 0.76 eV, which makes the least direct gap 4.14 eV, as in HSE06. That is also its band gap.", "The transition across r²SCAN+rVV10's least direct gap, at Γ, is weak: its Kane energy 2|p|²/m is 0.93 eV, as a mean over polarisations (0.00 along a, 2.8 along b and 0.00 along c). That is summed over the 2 transitions within about 0.03 eV of the lowest. The first transition at that point whose mean Kane energy is 1 eV or more lies 0.51 eV higher.", "Some polarisation reaches 1 per μm at 4.18 eV, and at 4.66 eV all of them do, a spread of 0.48 eV. By axis, it is first reached at 4.38 eV along a, 4.18 eV along b and 4.66 eV along c.", "Up to 11 eV, the mean ε₂, smoothed by 0.1 eV, has a peak of 5.2 at 8.8 eV.", "The remaining notes are on the crystal's structure and ground state.", "The crystal's relaxation moved far from the starting structure."]}, "run_times": {"this_property": ["HSE06 single point with band energies (18 atoms, 10 k-points, bands at 5 k-points): 55 s on 16 vCPUs (Intel Xeon).", "r²SCAN+rVV10 single point with independent-particle optics (18 atoms, 40 k-points, 20-point k-mesh for the optics, 174 bands, k·p interpolation between the k-points): 3.0 min on 4 vCPUs (Intel Xeon).", "r²SCAN+rVV10 single point with independent-particle optics (18 atoms, 40 k-points, 1 k-point for the optics, 39 empty bands): 97 s on 4 vCPUs (Intel Xeon).", "Together these used 33 vCPU-minutes."]}}